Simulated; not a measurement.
{"material": "amorphous Ge₂₃Si₁₀S₆₇", "family": "selector and phase-change alloys", "design": {"base": "S", "second": "Ge", "second_percent": 23, "third": "Si", "third_percent": 10, "fourth": null, "fourth_percent": 0}, "nominal_atomic_percent": {"Ge": 23.0, "S": 67.0, "Si": 10.0}, "method": "A learned potential (a NEP) cooled 6 melts of about 100 atoms (starting temperature 1200 K) at 0.7 K/ps, under 0.3 GPa, and another, PET-MAD, annealed them. r²SCAN+rVV10 then relaxed each glass's atoms and volume at 0 K. The melts were cooled under a load, which was chosen to bring six trial glasses near their measured densities. So fast a quench leaves more disorder than a real glass has, and the composition may really crystallise or unmix. VASP then calculated the cells in r²SCAN+rVV10 at one k-point, without spin. A cell counts as relaxed if no force is over 0.15 eV/Å. A learned potential proposes how the ions follow a strain or a field, and directions in which it slides are pinned. That can leave one cell's modulus a fifth too high. The moduli are Voigt's averages, an upper bound. Neighbours are counted within 0.4 Å of the sum of their covalent radii but not across four-membered rings, and their means are over the atoms. The mean bond length averages each kind of bond's median. The formation energy is from the elements' crystals and molecules, whose runs had their own cutoff and k-meshes, with no correction. The electrons' responses are plain r²SCAN's. The spectrum is of independent electrons on a finer mesh, with the empty bands raised by HSE06's shift. Tauc's line is fitted where α is 100,000 to 400,000 per cm. The index is at 1550 nm, from that spectrum alone. The index leaves out the defects' absorption, below the Tauc gap or under 0.25 eV in r²SCAN. A nearly gapless cell's index can be a fifth from the others'.", "check_against_measurements": {"summary": "Against measurements on chalcogenide films and glasses, this method's mean error, and its root-mean-square error in a change, were: density 3% low and 4% (32 cases, and 1 with no value); Young's modulus 14% low and 20% (32 cases); index 7% high and 11% (18 cases); dielectric constant κ 4% high and 24% (8 cases, and 2 with no value); Tauc gap 22% low and 29% (27 cases). Over amorphous materials of all sorts, they were 1% high and 2% for 50 bond lengths, and 1% high and 13% for 53 coordination numbers. Between like materials the Tauc gap did no better than predicting no change. There were too few cases to judge dielectric constant κ. No formation energy or thermal conductivity was compared.", "properties": {"density": {"bar": "met", "least_change_taken_as_resolved": "10%"}, "Young's modulus": {"bar": "missed, with an error in a change of 20%, against a bar of 13% and 44% for predicting no change", "least_change_taken_as_resolved": "22%"}, "refractive index": {"bar": "missed, with an error in a change of 11%, against a bar of 3.5% and 22% for predicting no change", "least_change_taken_as_resolved": "13%"}, "mean bond length": {"bar": "missed, with an error in a change of 2.7% among films, against a bar of 2% and 22% for predicting no change", "least_change_taken_as_resolved": "4%"}, "mean coordination number": {"bar": "missed, with an error in a change of 13% (15% among films), against a bar of 10% and 69% for predicting no change", "least_change_taken_as_resolved": "17%"}}, "failed": {"Tauc gap, between like materials": "an error in a change of 29%, against a bar of 9% and 24% for predicting no change"}}, "remarks": ["Tauc's line is fitted to the cells' mean r²SCAN spectrum of independent electrons, raised by that much, where α is 100,000 to 400,000 cm⁻¹."], "density_g_per_cm3": {"mean": 2.377, "standard_error": 0.024, "cells": 6}, "youngs_modulus_gpa": {"mean": 13.406, "standard_error": 0.861, "cells": 6}, "refractive_index": {"mean": 1.979, "standard_error": 0.016, "cells": 4}, "static_dielectric_constant": {"mean": 5.842, "standard_error": 0.4, "cells": 4}, "tauc_gap_ev": {"mean": 2.356, "standard_error": 0.029, "cells": 4}, "mean_coordination": {"mean": 2.66, "standard_error": 0.0, "cells": 6}, "mean_bond_length_angstrom": {"mean": 2.204, "standard_error": 0.001, "cells": 6}, "formation_energy_ev_per_atom": {"mean": -0.388, "standard_error": 0.003, "cells": 6}, "reuss_lower_bound_on_youngs_modulus_gpa": 9.521, "neighbours": {"Ge": {"Ge": {"number": 0.029, "median_distance_angstrom": 2.517}, "S": {"number": 3.942, "median_distance_angstrom": 2.235}}, "S": {"Ge": {"number": 1.353, "median_distance_angstrom": 2.235}, "S": {"number": 0.06, "median_distance_angstrom": 2.051}, "Si": {"number": 0.597, "median_distance_angstrom": 2.137}}, "Si": {"S": {"number": 4.0, "median_distance_angstrom": 2.137}}}, "spectrum": {"note": "Near and below the gap it includes the defect states that so fast a quench leaves.", "photon_energy_ev": [1.4, 1.9, 2.4, 2.9, 3.4, 3.9, 4.4, 4.9, 5.4], "epsilon_2": [0.0, 0.059, 0.077, 0.151, 0.518, 1.369, 2.236, 2.578, 3.095]}, "notes_on_the_results": {"remarks": ["HSE06's highest filled and lowest empty levels at Γ, which may be a defect's, lie 2.82, 2.14, 1.59, 2.83 eV apart in the cells. It puts the six levels on each side of the gap 0.72 eV further apart, on average, than r²SCAN does.", "The cells' own indices are 1.956, 2.020, 1.992, 1.949, and those cells' mean density is 2.373 g/cm³."]}, "run_times": ["melt and quench on a learned NEP in LAMMPS, and an anneal on PET-MAD-S 1.6, 6 runs (100 atoms): 1,232 to 1,411 s each on 4 vCPUs (AMD EPYC).", "r²SCAN+rVV10 relaxation in VASP, 6 runs (100 atoms): 283 to 2,435 s each on 16 vCPUs (AMD EPYC).", "r²SCAN response to a field in VASP, 4 runs (100 atoms): 799 to 3,247 s each on 16 vCPUs (AMD EPYC, Intel Xeon).", "r²SCAN+rVV10 force constants in VASP, 4 runs (100 atoms): 664 to 1,043 s each on 16 vCPUs (AMD EPYC).", "r²SCAN+rVV10 elastic constants in VASP, 6 runs (100 atoms): 967 to 2,715 s each on 16 vCPUs (AMD EPYC, Intel Xeon).", "HSE06 levels in VASP, 4 runs (100 atoms): 170 to 232 s each on 16 vCPUs (AMD EPYC).", "r²SCAN optical spectrum in VASP, 4 runs (100 atoms): 602 to 845 s each on 16 vCPUs (AMD EPYC)."]}